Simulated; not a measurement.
{"formula": "KLi4Ag3Cl12", "space_group": "Im-3", "property": "relaxed structure and formation energy", "method": {"name": "r²SCAN", "program": "dft", "known_error": "On oxides and halides in our tests, it missed measured formation enthalpies by 0.07 eV per atom and volumes by 1% on average. Its competing phases and elements may have used any of our builds. Put on one zero, their energies agreed within 0.13 meV per atom in nine of ten, but about one magnetic run in fifty ended in another state."}, "notes": ["A learned potential took the relaxation's first steps, and DFT finished it. No distortion of lower symmetry was looked for, except any that an order of spins or orbitals brings, so the crystal may be unstable against one.", "The hull is built from a list of measured and predicted phases of these elements, in the same method. Most of those were relaxed by a learned potential and then loosely by DFT, which in a few left the potential's cell as it was.", "In our tests the cohesive energies of 22 transition metals missed by 0.4 eV per atom on average, and a compound carries its elements' errors in proportion.", "The states at the Fermi level are averaged over about 0.1 eV.", "The formation energy is relative to bcc K, bcc Li, fcc Ag and Cl₂ molecules.", "Our list of phases has no other structure of this formula, so none was compared.", "Without a U, r²SCAN can turn an insulating oxide or halide with moments into a metal.", "r²SCAN can give a metal moments that are too large, or that the real one lacks, and can choose the wrong order."], "caution": "Some of these results are doubtful; see the notes after them.", "structure": {"cell": {"a": 9.486}, "sites": [["K", "2a", 0, 0, 0], ["Li", "8c", 0.25, 0.25, 0.25], ["Ag", "6b", 0, 0.5, 0.5], ["Cl", "24g", 0, 0.175, 0.3149]], "relaxed_in": "r²SCAN", "before_relaxation": {"source": "a calculated one from the Alexandria database", "space_group": "Im-3", "cell": {"a": 9.618}, "sites": [["K", "2a", 0, 0, 0], ["Li", "8c", 0.25, 0.25, 0.25], ["Ag", "6b", 0, 0.5, 0.5], ["Cl", "24g", 0, 0.1737, 0.3149]]}}, "values": {"formation_energy_eV_per_atom": -1.291, "energy_above_hull_meV_per_atom": 20, "cohesive_energy_eV_per_atom": 2.86, "band_gap_eV": 0.0, "states_at_fermi_level_per_eV_per_atom": 0.74, "unenhanced_sommerfeld_coefficient_mJ_per_K2_per_mol_of_atoms": 1.75, "density_g_per_cm3": 3.17, "volume_Å3_per_atom": 21.34, "magnetic_order": "ferromagnetic", "kind_of_order_is_decided_in_this_method": false, "net_moment_μB_per_formula_unit": 2.0, "dimensions_of_bonding": 3, "is_polar": false, "nearest_neighbours_Å": {"Ag–Cl": 2.42, "Li–Cl": 2.55, "K–Cl": 3.42}, "neighbours": {"K": "12 Cl at 3.42 Å [KCl₁₂ icosahedron]", "Li": "6 Cl at 2.55 Å [LiCl₆ octahedron]", "Ag": "4 Cl at 2.42 Å [AgCl₄ square, angles 87 to 93°]", "Cl": "1 Ag at 2.42 Å, 2 Li at 2.55 Å and 1 K at 3.42 Å"}, "lowest_mixture_of_other_formulas": [{"formula": "LiCl", "space_group": "Fm-3m", "share_of_atoms": 0.4, "formation_energy_eV_per_atom": -2.071, "structure_is_from": "the Materials Project"}, {"formula": "Ag3Cl5", "space_group": "C2/m", "share_of_atoms": 0.267, "formation_energy_eV_per_atom": -0.584, "structure_is_by_analogy": true}, {"formula": "KAgCl3", "space_group": "Pnma", "share_of_atoms": 0.25, "formation_energy_eV_per_atom": -1.275, "structure_is_from": "Alexandria"}, {"formula": "Cl2", "space_group": "Cmce", "share_of_atoms": 0.083, "formation_energy_eV_per_atom": -0.108, "structure_is_from": "the Materials Project"}], "energy_above_that_mixture_meV_per_atom": 20}, "notes_on_the_results": {"notes": ["Through its 6 Cl, Li shares corners with 6 Li (Li–Cl–Li 137°) and 6 Ag. Through its 4 Cl, Ag shares corners with 8 Li. That count leaves out K.", "The magnetic order is undecided, since the lowest states are too close to rank with confidence.", "Its Fermi level lies less than 0.1 eV above a gap of about 0.8 eV, with 2 electrons between them for every 20 atoms, and less than 0.1 eV below a gap of about 0.4 eV, with 1 hole between them for every 20 atoms."]}, "run_times": {"relaxation_and_ground_state": ["The learned potential PET-MAD, first guess at the structure, which DFT may not use (20 atoms): 11 s on 4 vCPUs (AMD EPYC).", "r²SCAN single point, 3 runs (20 atoms): from 12 s (4×4×4 k-mesh, light settings) to 22 s (4×4×4 k-mesh, spin-polarised, light settings) on 4 vCPUs (Intel Xeon), summing to 52 s.", "r²SCAN single point, 6 runs (spin-polarised): from 8 s (20 atoms, 4×4×4 k-mesh, light settings) to 45 s (40 atoms, 32 k-points, light settings) on 16 vCPUs, summing to 2.5 min.", "r²SCAN relaxation (20 atoms, 5×5×5 k-mesh, spin-polarised, 5 steps): 17 s on 16 vCPUs (Intel Xeon).", "r²SCAN single point with band energies, 2 runs (20 atoms, 6×6×6 k-mesh, spin-polarised): 9 s (bands at 13 k-points) and 21 s (bands at 35 k-points) on 16 vCPUs.", "Together these used 56 vCPU-minutes."]}}